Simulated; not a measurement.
{"formula": "Ag3PtI2Cl6", "space_group": "C2/m", "property": "magnetic ground state among collinear orders", "method": {"name": "r²SCAN+rVV10", "program": "dft", "known_error": "On oxides and halides that come out as metals without a U in our tests, it told rightly whether a magnet has a net moment or is an antiferromagnet in 25 of 44, and gave moments to 32 of 38 that have no magnetic order. Its competing phases and elements may have used any of our builds. Put on one zero, their energies agreed within 0.13 meV per atom in nine of ten, but about one magnetic run in fifty ended in another state."}, "notes": ["The values leave out spin–orbit coupling.", "This is the lowest state found from seven collinear starts."], "caution": "Some of these results are doubtful; see the notes after them.", "values": {"magnetic_order": "none", "kind_of_order_is_decided_in_this_method": true, "net_moment_μB_per_formula_unit": 0.0}, "structure": {"cell": {"a": 13.916, "b": 7.383, "c": 5.829, "beta": 90.33}, "sites": [["Ag", "2a", 0, 0, 0], ["Ag", "4f", 0.25, 0.25, 0.5], ["Pt", "2d", 0, 0.5, 0.5], ["I", "4i", 0.1863, 0, 0.1685], ["Cl", "4i", 0.3663, 0, 0.739], ["Cl", "8j", 0.0737, 0.2727, 0.7208]], "relaxed_in": "r²SCAN+rVV10", "starting_structure": "a calculated one from the Alexandria database"}, "ground_state": {"method": "r²SCAN+rVV10", "program": "dft", "energy_above_hull_meV_per_atom": 42}, "notes_on_the_results": {"notes": ["The ground state's Fermi level lies about 0.3 eV below a gap of about 0.8 eV, with 1 hole between them for every 12 atoms.", "In our runs, under 1% of the halogen-rich crystals that began from a measured structure were metals without moments. So the real crystal may distort, split its valences or take moments, and have a gap, though HSE06 seldom opened one in such a metal's own structure."]}}